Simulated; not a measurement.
{"formula": "GdRh4Cd", "space_group": "F-43m", "property": "Mössbauer parameters", "of": {"nucleus": "155Gd"}, "method": {"name": "r²SCAN", "program": "dft", "known_error": "In our tests its isomer shifts missed 17 measured ones by 0.02 mm/s on average, of a range of 0.7."}, "notes": ["The parameters are for atoms at rest. Velocities are for the γ ray of 86.5 keV.", "The isomer shift is against a source in SmPd₃, from the density at the nucleus by a straight line that is fitted to the measured shifts of 17 sites. Thirteen of those sites are in closely related silicides, and none is in an oxide.", "The remaining notes are on the crystal's structure and ground state.", "r²SCAN can choose the wrong magnetic order in a metal."], "structure": {"cell": {"a": 7.421}, "sites": [["Gd", "4a", 0, 0, 0], ["Rh", "16e", 0.6244, 0.6244, 0.6244], ["Cd", "4c", 0.25, 0.25, 0.25]], "relaxed_in": "r²SCAN", "starting_structure": "a calculated one from the Open Quantum Materials Database"}, "values": {"sites": {"Gd": {"isomer_shift_mm_per_s": 0.33, "quadrupole_coupling_mm_per_s": 0}}}, "ground_state": {"method": "r²SCAN", "program": "dft", "energy_above_hull_meV_per_atom": 1, "magnetic_order": "ferromagnetic"}, "notes_on_the_results": {"notes": ["No hyperfine field is given, since in our tests at Eu and Gd its contact part was 3 to 8 times the whole measured field."]}, "run_times": {"this_property": ["r²SCAN single point with electric field gradients (6 atoms, 16×16×16 k-mesh, spin-polarised): 66 s on 16 vCPUs (Intel Xeon).", "r²SCAN single point with electric field gradients (6 atoms, 12×12×12 k-mesh, spin-polarised): 2.4 min on 4 vCPUs (Intel Xeon).", "Together these used 27 vCPU-minutes."]}}